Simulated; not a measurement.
{"formula": "MnNi2PdPt", "space_group": "P2_1/m", "property": "relaxed structure and formation energy", "method": {"name": "r²SCAN", "program": "dft", "known_error": "On magnetic metals in our tests, it missed measured formation enthalpies by 0.08 eV per atom and volumes by 2% on average. Its competing phases and elements may have used any of our builds. Put on one zero, their energies agreed within 0.13 meV per atom in nine of ten, but about one magnetic run in fifty ended in another state."}, "notes": ["A learned potential took the relaxation's first steps, and DFT finished it. No distortion of lower symmetry was looked for, except any that an order of spins or orbitals brings, so the crystal may be unstable against one.", "The values with spin–orbit coupling rest on a further run, with no atom moved and the spins started along c. All the others leave it out.", "The hull is built from a list of measured and predicted phases of these elements, in the same method. Most of those were relaxed by a learned potential and then loosely by DFT, which in a few left the potential's cell as it was.", "In our tests the cohesive energies of 22 transition metals missed by 0.4 eV per atom on average, and a compound carries its elements' errors in proportion.", "The states at the Fermi level are averaged over about 0.1 eV.", "A label such as Ni1 counts that element's sites, in the structure's order.", "Our list of phases has no other structure of this formula, so none was compared.", "r²SCAN can give a metal moments that are too large, or that the real one lacks, and can choose the wrong order."], "values": {"formation_energy_eV_per_atom": -0.226, "energy_above_hull_meV_per_atom": 98, "cohesive_energy_eV_per_atom": 4.69, "band_gap_eV": 0.0, "states_at_fermi_level_per_eV_per_atom": 0.73, "unenhanced_sommerfeld_coefficient_mJ_per_K2_per_mol_of_atoms": 1.72, "density_g_per_cm3": 11.92, "volume_Å3_per_atom": 13.2, "magnetic_order": "ferromagnetic", "kind_of_order_is_decided_in_this_method": true, "net_moment_μB_per_formula_unit": 6.1, "formation_energy_with_spin_orbit_eV_per_atom": -0.221, "band_gap_with_spin_orbit_eV": 0.0, "states_at_fermi_level_with_spin_orbit_per_eV_per_atom": 0.74, "dimensions_of_bonding": 3, "is_polar": false, "nearest_neighbours_Å": {"Ni–Ni": 2.49, "Ni–Pt": 2.56, "Mn–Ni": 2.58, "Ni–Pd": 2.58}, "neighbours": {"Mn": "4 Ni (1 at 2.58, 1 at 2.59 and 2 at 2.60 Å), 3 Pd (2 at 2.60 and 1 at 2.74 Å), 3 Pt (2 at 2.64 and 1 at 2.79 Å) and 2 Mn at 2.87 Å [cuboctahedron]", "Ni1": "5 Ni (1 at 2.49, 2 at 2.57 and 2 at 2.62 Å), 3 Pt (1 at 2.57 and 2 at 2.67 Å), 1 Mn at 2.58 Å and 3 Pd (2 at 2.69 and 1 at 2.74 Å) [cuboctahedron]", "Ni2": "5 Ni (1 at 2.49, 2 at 2.62 and 2 at 2.75 Å), 3 Pt (2 at 2.56 and 1 at 2.61 Å), 1 Pd at 2.58 Å and 3 Mn (1 at 2.59 and 2 at 2.60 Å) [cuboctahedron]", "Pd": "4 Ni (1 at 2.58, 2 at 2.69 and 1 at 2.74 Å), 3 Mn (2 at 2.60 and 1 at 2.74 Å), 2 Pd at 2.73 Å and 3 Pt (1 at 2.76 and 2 at 2.77 Å) [cuboctahedron]", "Pt": "6 Ni at 2.56 to 2.67 Å, 3 Mn (2 at 2.64 and 1 at 2.79 Å) and 3 Pd (1 at 2.76 and 2 at 2.77 Å) [cuboctahedron]"}, "shortest_distances_of_other_pairs_Å": {"Pt–Pt": 3.79}, "lowest_mixture_of_other_formulas": [{"formula": "Ni3Pt", "space_group": "Pm-3m", "share_of_atoms": 0.4, "formation_energy_eV_per_atom": -0.09, "structure_is_from": "the Materials Project"}, {"formula": "MnPd2", "space_group": "Pnma", "share_of_atoms": 0.3, "formation_energy_eV_per_atom": -0.454, "structure_is_from": "the Materials Project"}, {"formula": "MnPt", "space_group": "P4/mmm", "share_of_atoms": 0.2, "formation_energy_eV_per_atom": -0.76, "structure_is_from": "the Materials Project"}, {"formula": "Ni", "share_of_atoms": 0.1}], "energy_above_that_mixture_meV_per_atom": 98}, "structure": {"cell": {"a": 5.871, "b": 3.785, "c": 5.939, "beta": 90.08}, "sites": [["Mn", "2e", 0.0612, 0.25, 0.3283], ["Ni", "2e", 0.4566, 0.25, 0.1399], ["Ni", "2e", 0.8366, 0.25, 0.9536], ["Pd", "2e", 0.6567, 0.25, 0.5574], ["Pt", "2e", 0.2373, 0.25, 0.7652]], "relaxed_in": "r²SCAN", "before_relaxation": {"source": "a calculated one from the Alexandria database", "space_group": "P2_1/m", "cell": {"a": 5.906, "b": 3.79, "c": 6, "beta": 90.59}, "sites": [["Mn", "2e", 0.0602, 0.25, 0.3276], ["Ni", "2e", 0.4539, 0.25, 0.14], ["Ni", "2e", 0.8425, 0.25, 0.9548], ["Pd", "2e", 0.6592, 0.25, 0.5585], ["Pt", "2e", 0.2372, 0.25, 0.7618]]}}, "notes_on_the_results": {"notes": ["The formation energy is relative to antiferromagnetic δ-Mn (lower in r²SCAN than its usual form), ferromagnetic fcc Ni, fcc Pd (ferromagnetic in r²SCAN, unlike the real metal; the moments lower that metal by about 10 meV per Pd atom) and fcc Pt."]}, "run_times": {"relaxation_and_ground_state": ["The learned potential PET-OMat, first guess at the structure, which DFT may not use (10 atoms): 8 s on 4 vCPUs (AMD EPYC).", "r²SCAN single point (10 atoms, 72 k-points, spin-polarised): 23 s on 4 vCPUs (Intel Xeon).", "r²SCAN single point, 22 runs (spin-polarised): from 9 s (10 atoms, 384 k-points, light settings) to 67 s (20 atoms, 200 k-points, light settings) on 16 vCPUs, summing to 13 min.", "r²SCAN relaxation, 3 runs (spin-polarised): from 38 s (10 atoms, 294 k-points, 6 steps) to 89 s (20 atoms, 160 k-points, 6 steps) on 16 vCPUs (Intel Xeon), summing to 3.4 min.", "r²SCAN single point with band energies, 2 runs (10 atoms, 648 k-points, bands at 227 k-points, spin-polarised): 45 to 47 s each on 16 vCPUs (Intel Xeon).", "r²SCAN single point with density of states (10 atoms, 160 k-points, 1,280-point k-mesh for the density of states, spin-polarised): 27 s on 16 vCPUs (Intel Xeon).", "r²SCAN+SOC single point with density of states (10 atoms, 160 k-points, 1,280-point k-mesh for the density of states): 2.4 min on 16 vCPUs (Intel Xeon).", "Together these used 5.5 vCPU-hours."]}}